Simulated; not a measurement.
{"formula": "HfPt3", "space_group": "P6_3/mmc", "property": "Seebeck coefficient against doping and temperature", "of": {"carriers": "electrons"}, "method": {"name": "Boltzmann equation at a constant relaxation time, on r²SCAN's bands with spin–orbit coupling", "program": "The DFT code and BoltzTraP2 26.3.1", "known_error": "In our tests on six undoped semimetals at 300 K, it had the wrong sign in four, and missed the measured coefficients by 9 to 177 μV/K. In later tests with the DFT code on ScAs and WSi₂, whose bands overlap by over 1 eV, it had the right signs, and missed their small coefficients by up to 7 μV/K. Our only test on a doped crystal whose bands overlap by over 0.1 eV in r²SCAN was Cu₃SbSe₄, which is really a semiconductor, and there it missed measured coefficients by up to 340 μV/K. Our checks add no k-points between the lines that a note describes, so a value can occasionally be off by several times what they show, above all where many bands cross near an edge, as in a supercell."}, "notes": ["Each mass is that of one parabolic band with as many electrons and the same conductivity or Seebeck coefficient. Those are of the electrons alone, and count the undoped crystal's own among them.", "The values without an axis are for grains of all orientations side by side.", "While one sign of carrier conducts, the coefficient depends on how the relaxation time changes with energy, and not on its length. The second set of values has scattering in proportion to the density of states, which in doped crystals missed measurements by more, nearly always falling short, and sometimes had the wrong sign. Among undoped semimetals it had the measured sign in CoSi, NbP, NbAs, TaAs and ScAs, but on r²SCAN's bands not in Fe₂VAl.", "Doping only moves the Fermi level in the static crystal's bands, which is crude at 10²¹ per cm³. Phonon drag and polarons are left out, and whether the crystal can be so doped or so heated isn't calculated."], "caution": "Some of these results are doubtful; see the notes after them.", "structure": {"cell": {"a": 5.667, "c": 9.258}, "sites": [["Hf", "2a", 0, 0, 0], ["Hf", "2c", "1/3", "2/3", 0.25], ["Pt", "6g", 0.5, 0, 0], ["Pt", "6h", 0.8304, 0.6608, 0.25]], "relaxed_in": "r²SCAN", "starting_structure": "a measured one from the Crystallography Open Database"}, "values": {"net_doping_per_cm3": [1e+18, 1e+19, 1e+20, 1e+21], "seebeck_coefficient_microvolt_per_K": {"300 K": [-7, -7, -7, -8], "600 K": [-9, -10, -11, -14], "900 K": [-1, -1, -4, -16]}, "seebeck_coefficient_with_scattering_by_density_of_states_microvolt_per_K": {"300 K": [6, 6, 7, 12], "600 K": [0, 0, 3, 18], "900 K": [-6, -6, -3, 16]}, "seebeck_coefficient_by_axis_microvolt_per_K": {"a": {"300 K": [8, 8, 7, 3], "600 K": [19, 19, 17, 12], "900 K": [40, 39, 37, 23]}, "c": {"300 K": [-22, -22, -21, -15], "600 K": [-39, -39, -38, -30], "900 K": [-42, -42, -43, -41]}}, "conductivity_over_relaxation_time_1e18_per_ohm_m_s": {"300 K": [62, 62, 63, 74], "600 K": [63, 63, 63, 73], "900 K": [66, 66, 66, 73]}, "conductivity_over_relaxation_time_by_axis_1e18_per_ohm_m_s": {"a": {"300 K": [47, 47, 46, 42], "600 K": [48, 48, 47, 42], "900 K": [50, 50, 49, 43]}, "c": {"300 K": [91, 91, 96, 140], "600 K": [91, 92, 96, 130], "900 K": [98, 98, 100, 130]}}, "undoped_seebeck_coefficient_microvolt_per_K": {"300 K": -7, "600 K": -9, "900 K": -1}, "undoped_seebeck_coefficient_with_scattering_by_density_of_states_microvolt_per_K": {"300 K": 6, "600 K": 0, "900 K": -6}, "undoped_seebeck_coefficient_by_axis_microvolt_per_K": {"a": {"300 K": 8, "600 K": 19, "900 K": 40}, "c": {"300 K": -22, "600 K": -39, "900 K": -42}}, "undoped_conductivity_over_relaxation_time_1e18_per_ohm_m_s": {"300 K": 62, "600 K": 63, "900 K": 66}, "undoped_conductivity_over_relaxation_time_by_axis_1e18_per_ohm_m_s": {"a": {"300 K": 47, "600 K": 48, "900 K": 50}, "c": {"300 K": 91, "600 K": 91, "900 K": 98}}, "undoped_carriers_of_each_sign_per_cm3": {"300 K": 3.8e+20, "600 K": 4.2e+20, "900 K": 5.4e+20}, "fermi_level_above_the_conduction_band_bottom_eV": {"300 K": [0.17, 0.17, 0.19, 0.34], "600 K": [0.17, 0.17, 0.19, 0.33], "900 K": [0.18, 0.18, 0.19, 0.32]}, "conductivity_mass_in_electron_masses": {"300 K": [0.51, 0.51, 0.52, 0.65], "600 K": [0.54, 0.54, 0.56, 0.68], "900 K": [0.61, 0.61, 0.62, 0.73]}, "seebeck_mass_in_electron_masses": {"300 K": [0.99, 0.99, 0.99, 0.97], "600 K": [1.0, 1.0, 1.0, 0.97], "900 K": [0.99, 0.99, 0.99, 0.95]}, "highest_power_factor_over_relaxation_time_1e10_W_per_m_K2_s": {"300 K": null, "600 K": 1.4, "900 K": 1.8}, "doping_at_that_power_factor_per_cm3": {"300 K": null, "600 K": 9e+20, "900 K": 1e+21}, "seebeck_coefficient_at_that_power_factor_microvolt_per_K": {"300 K": null, "600 K": -14, "900 K": -16}, "overlap_of_these_bands_eV": 0.62}, "ground_state": {"method": "r²SCAN", "program": "dft", "energy_above_hull_meV_per_atom": 0, "magnetic_order": "none"}, "notes_on_the_results": {"notes": ["The undoped crystal's own electrons and holes change the coefficient by 10 μV/K or more up to 10²¹ per cm³ at 300 K, up to 10²¹ at 600 K and up to 10²¹ at 900 K, and the second set's often at heavier doping and lower temperature too. Those values hang on the overlap, and on giving electrons and holes the same relaxation time.", "The bands have an overlap of 0.62 eV, against an overlap of 0.70 eV without spin–orbit coupling. A narrow gap or an overlap can change much with the method, and these results with it.", "Within 0.3 eV of their bottom, the conduction bands have minima at K (2 valleys). Valleys with a barrier of under 15 meV between them count as one. Where two bands cross, the interpolation can make the crossing look like a valley.", "The sums count the calculated bands' states within 1.2 eV of the band edges, with BoltzTraP2's limit on the Fermi function's argument (fd._FD_XMAX) set to 60. For the second set, our script finds the mean squared velocity at each energy in bins of 0.005 meV, on up to eight randomly shifted k-meshes.", "BoltzTraP2 interpolated the bands from 1,764 k-points that symmetry leaves distinct, and misses further points in and around the overlap by about 1 meV. The crystal's lattice planes lie up to 9.3 Å apart, so each k-point near a band edge was put on a line of 16 across the zone, at right angles to those planes. As a check, the sums were repeated with lines of half as many, and with a Fourier series that is smoother from one line to the next, and on a coarser mesh of the interpolated bands, each time with other random shifts. That changes the given tables of Seebeck coefficients and conductivities by 2% or less, with a coefficient's size taken as at least 86 μV/K and at most 500. Any that it changes by over 5%, or doesn't give, is null, as is an axis's coefficient wherever its conductivity is. So is any mass or power factor that rests on one, or itself changes by over 10%, or whose best doping isn't settled.", "If the real crystal has a gap, even HSE06 may leave it too narrow or closed, since the structure was relaxed without one, which can move the bonds that set it.", "The undoped values hang on the overlap, and the coefficient above all on the assumption that electrons and holes have the same relaxation time. At 300 K the two sets disagree even in its sign, so the bands alone don't settle it.", "The highest power factor is sought among the dopings of 10¹⁷ to 10²¹ per cm³ that give the coefficient the carriers' own sign, and leave the Fermi level within 0.5 eV of the overlap. At 900 K it is still rising at one of those limits. At 600 and 900 K its coefficient is under 100 μV/K in size, so the carriers' own conduction of heat would leave a poor thermoelectric."]}, "run_times": {"this_property": ["r²SCAN+SOC single point with band energies, 7 runs (16 atoms, 320 k-points): from 35 s (bands at 24 k-points) to 2.8 min (bands at 122 k-points) on 16 vCPUs, summing to 10 min.", "r²SCAN+SOC single point with band energies, 10 runs (16 atoms, 320 k-points): from 99 s (bands at 117 k-points) to 4.8 min (bands at 116 k-points) on 16 vCPUs (Intel Xeon), summing to 24 min.", "BoltzTraP2, band interpolation and Boltzmann transport, 4 runs (16 atoms, 21 bands): from 63 s to 2.1 min (both of those: 1,764 irreducible k-points) on 4 vCPUs (AMD EPYC), summing to 6.2 min.", "BoltzTraP2, band interpolation and search for valleys (16 atoms, 21 bands, 607 irreducible k-points): 13 s on 4 vCPUs (Intel Xeon).", "Together these used 9.7 vCPU-hours."]}}